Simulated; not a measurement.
{"formula": "Zr2TiNi2Pd2As4", "space_group": "Pm", "property": "electric field gradients and quadrupole couplings", "method": {"name": "r²SCAN", "program": "our DFT code", "known_error": "In our tests on 74 crystals, 83 quadrupole couplings of various elements lay typically 10% from the measured ones, and within 25% four times in five, though small ones can be far off."}, "notes": ["The gradients are for atoms at rest. Vzz is the tensor's principal value of largest size. A coupling is the size of eQVzz/h, for the isotope's tabulated quadrupole moment Q (Stone, IAEA, INDC(NDS)-0833, 2021). A site's number counts its element's sites in the structure's order."], "caution": "Some of these results are doubtful; see the notes after them.", "values": {"sites": {"Zr1": {"Vzz_1e21_V_per_m2": -2.77, "asymmetry": 0.09, "isotope": "91Zr", "quadrupole_coupling_size_MHz": 11.8, "highest_NQR_line_MHz": 3.53}, "Zr2": {"Vzz_1e21_V_per_m2": 4.9, "asymmetry": 0.69, "isotope": "91Zr", "quadrupole_coupling_size_MHz": 20.8, "highest_NQR_line_MHz": 5.81}, "Ti": {"Vzz_1e21_V_per_m2": -1.23, "asymmetry": 0.59, "isotope": "49Ti", "quadrupole_coupling_size_MHz": 7.33, "highest_NQR_line_MHz": 1.51}, "Ni1": {"Vzz_1e21_V_per_m2": 3.6, "asymmetry": 0.26, "isotope": "61Ni", "quadrupole_coupling_size_MHz": 14.1, "highest_NQR_line_MHz": 7.13}, "Ni2": {"Vzz_1e21_V_per_m2": 1.15, "asymmetry": 0.08, "isotope": "61Ni", "quadrupole_coupling_size_MHz": 4.52, "highest_NQR_line_MHz": 2.26}, "Pd1": {"Vzz_1e21_V_per_m2": null}, "Pd2": {"Vzz_1e21_V_per_m2": null}, "As1": {"Vzz_1e21_V_per_m2": 13.7, "asymmetry": 0.67, "Vzz_axis": "at 55° to its shortest bond (to Ni)", "isotope": "75As", "quadrupole_coupling_size_MHz": 103, "highest_NQR_line_MHz": 55.1}, "As2": {"Vzz_1e21_V_per_m2": 1.99, "asymmetry": 0.95, "Vzz_axis": "at 64° to its shortest bond (to Ni)", "isotope": "75As", "quadrupole_coupling_size_MHz": 15.0, "highest_NQR_line_MHz": 8.54}, "As3": {"Vzz_1e21_V_per_m2": 5.78, "asymmetry": 0.3, "Vzz_axis": "towards a neighbouring Ni", "isotope": "75As", "quadrupole_coupling_size_MHz": 43.4, "highest_NQR_line_MHz": 22.0}, "As4": {"Vzz_1e21_V_per_m2": 10.7, "asymmetry": 0.01, "Vzz_axis": "at 16° to its shortest bond (to Ni)", "isotope": "75As", "quadrupole_coupling_size_MHz": 80.6, "highest_NQR_line_MHz": 40.3}}}, "structure": {"cell": {"a": 6.43, "b": 3.811, "c": 7.493, "beta": 91.35}, "sites": [["Zr", "1a", 0, 0, 0], ["Zr", "1b", 0.0712, 0.5, 0.3808], ["Ti", "1a", 0.5036, 0, 0.8836], ["Ni", "1b", 0.167, 0.5, 0.7505], ["Ni", "1b", 0.6821, 0.5, 0.1297], ["Pd", "1a", 0.3864, 0, 0.2683], ["Pd", "1a", 0.8968, 0, 0.6274], ["As", "1a", 0.3036, 0, 0.5942], ["As", "1a", 0.7739, 0, 0.3044], ["As", "1b", 0.3014, 0.5, 0.0524], ["As", "1b", 0.7646, 0.5, 0.8171]], "relaxed_in": "r²SCAN", "starting_structure": "a calculated one from the Open Quantum Materials Database"}, "ground_state": {"method": "r²SCAN", "program": "our DFT code", "energy_above_hull_meV_per_atom": 26, "magnetic_order": "none"}, "notes_on_the_results": {"notes": ["In 10²¹ V/m², Vzz comes out as −4.0 (asymmetry 0.87) at Pd1 and −3.8 (asymmetry 0.06) at Pd2. That isn't given as a value, since it's what is left of large parts that cancel, on which our codes have disagreed.", "By Löwdin's projections, As1's p orbital along the axis of Vzz holds 1.18 electrons, and the two across it 1.32 each on average; As3's p orbital along the axis of Vzz holds 1.30 electrons, and the two across it 1.32 each on average; As4's p orbital along the axis of Vzz holds 1.23 electrons, and the two across it 1.32 each on average. These counts move charge from anions to cations, so they compare only between sites with like neighbours, and to about 0.03 electron. In our tests an imbalance of under 0.2 electron followed the gradient poorly.", "The gradient at Ni1 and Ni2 is less sure than the known error says. In our repeats of gradients over 0.3 × 10²¹ V/m² that passed our other checks, our DFT code's and VASP's sizes differed by over a quarter at 17 of 48 sites of Ni and 12 of 44 of Ir, against 4% of all others.", "At Zr1, Zr2, Ti, Ni1 and Ni2, a coarser mesh of k-points may change the gradient by up to a quarter, or by 0.04 × 10²¹ V/m² where it is small.", "Where the asymmetry is near 1, Vzz's sign and axis say little."]}, "run_times": {"this_property": ["Our DFT code, r²SCAN single point with electric field gradients, 2 runs (11 atoms): 34 s (480 k-points) and 66 s (1,008 k-points) on 16 vCPUs (Intel Xeon).", "Our DFT code, r²SCAN single point (11 atoms, 480 k-points): 55 s on 16 vCPUs (Intel Xeon).", "Together these used 41 vCPU-minutes."]}}